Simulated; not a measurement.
{"formula": "Hf3ZrNi2", "space_group": "Fmm2", "property": "optical response and colour of a metal", "method": {"name": "r²SCAN", "program": "dft", "known_error": "In our tests on 21 metals, its reflectance near 633 nm missed the measured one by 4 percentage points in the median, but by 19 to 28 in copper, TiN and AuAl₂, and in an earlier test by 38 in VN."}, "notes": ["The spectrum is that of independent particles, without local fields or spin–orbit coupling. The free electrons' damping isn't calculated, but taken as 0.1 eV. The transitions between bands are smeared by 0.1 eV, and their lifetimes, which would smooth peaks and dips, are left out.", "A reflectance is a flat surface's at normal incidence, and the colour is that of its mirror reflection in daylight. They and ε are means over polarisations. The film is free-standing and has that mean ε, and the sunlight is AM1.5G. The sphere is far smaller than the wavelength, and a value for a range is a mean over photon energy.", "The lowest plasmon is taken as the first energy at which ε₁ rises through zero with an ε₂ under 2, or under 5 if that zero is sharp. The strongest peak of energy loss can lie far higher. Over 8 eV ε₁ often grazes zero, so the plasmon can be many eV wide, and another zero could have counted. Its energy hasn't been tested against measurement."], "values": {"unscreened_plasma_energy_of_free_electrons_eV": 2.44, "least_unscreened_plasma_energy_over_polarisations_eV": 2.35, "polarisation_of_plasmon_and_onset": "none, as they are those of the mean ε", "lowest_plasmon_eV": 16.47, "interband_onset_eV": null, "reflectance_percent": {"450 nm": 53, "550 nm": 60, "633 nm": 62, "650 nm": 62}, "permittivity_at_633_nm": {"ε1": -6.9, "ε2": 22}, "interband_ε2": {"0.5 eV": 129, "0.75 eV": 94, "1 eV": 57, "1.25 eV": 44, "1.5 eV": 33, "2 eV": 22, "3 eV": 12, "5 eV": 6.4}, "plasmonic_quality_−ε1/ε2_at_633_nm": 0.31, "colour_CIELAB": {"L*": 82, "a*": 0, "b*": 6, "C*": 6}, "sunlight_absorbed_by_an_opaque_piece_percent": 35, "daylight_through_a_10_nm_film_percent": 23, "width_of_hyperbolic_range_eV": 0.0, "absorption_of_a_small_sphere_in_water_um2_per_um3": {"400 to 700 nm": 17, "700 to 1350 nm": 3.8}, "mean_interband_ε2_from_800_to_2500_nm": 66}, "structure": {"cell": {"a": 5.217, "b": 9.274, "c": 8.86}, "sites": [["Hf", "4a", 0, 0, 0], ["Hf", "8c", 0, 0.162, 0.3324], ["Zr", "4a", 0, 0, 0.6669], ["Ni", "8b", 0.25, 0.25, 0.0814]], "relaxed_in": "r²SCAN", "starting_structure": "a calculated one from the Open Quantum Materials Database"}, "ground_state": {"method": "r²SCAN", "program": "dft", "energy_above_hull_meV_per_atom": 26, "magnetic_order": "none"}, "notes_on_the_results": {"notes": ["The free electrons' plasma energy is 2.44 eV (2.4 along a, 2.5 along b and 2.4 along c). The mean ε₁ first rises through zero at 0.13 eV, but with an ε₂ of 343 that is too damped to count as a plasmon. The lowest zero that is sharp, or has little loss, is the plasmon at 16.47 eV.", "The mean ε₂ of the transitions between bands is already over 1 at 0.3 eV, the lowest energy that is looked at, so no onset is given. A clear window, in which it stays under 1 just above the plasmon, is looked for only where the plasmon lies under 5 eV.", "At 633 nm, depending on the polarisation, it reflects 64% along a, 62% along b and 60% along c, a contrast of 3 points by the unrounded values.", "The absorption of a small sphere of it in water has no strong, clear peak between 0.5 and 5 eV, but rises to 76 μm² per μm³ by 5 eV. The sphere's plasmon needs ε₁ near −3.5 and a small ε₂.", "From 5.02 eV to 6.02 eV, ε₁ is negative for one polarisation and positive for another, and that is the widest of several such stretches. But to count as hyperbolic it has to be larger in size than ε₂ in both, and no such range is 0.05 eV wide. Within that stretch it comes nearest at 5.16 eV, where ε is −2.1 + 7.4i along a, 0.61 + 6.0i along b and −2.0 + 5.6i along c."]}, "run_times": {"this_property": ["r²SCAN single point with independent-particle optics (6 atoms, 9×9×9 k-mesh, 126 bands, k·p interpolation between the k-points): 2.3 min on 4 vCPUs (AMD EPYC)."]}}